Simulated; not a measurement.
{"formula": "BaSn2S5", "space_group": "Pccn", "property": "Seebeck coefficient against doping and temperature", "of": {"carriers": "electrons"}, "method": {"name": "Boltzmann equation at a constant relaxation time, on r²SCAN's bands with spin–orbit coupling and without rVV10", "program": "The DFT code and BoltzTraP2 26.3.1", "known_error": "In our only tests with gaps over 1 eV in r²SCAN, on three oxides and TiCoSb, whose gaps reach 2.2 eV, it fell short of all 14 measured coefficients, typically by a third. Our checks add no k-points between the lines that a note describes, so a value can occasionally be off by several times what they show, above all where many bands cross near an edge, as in a supercell."}, "notes": ["Each mass is that of one parabolic band with as many electrons and the same conductivity or Seebeck coefficient.", "The values without an axis are for grains of all orientations side by side.", "While one sign of carrier conducts, the coefficient depends on how the relaxation time changes with energy, and not on its length. The second set of values has scattering in proportion to the density of states, which in doped crystals missed measurements by more, nearly always falling short, and sometimes had the wrong sign.", "Doping only moves the Fermi level in the static crystal's bands, which is crude at 10²¹ per cm³. Phonon drag and polarons are left out, and whether the crystal can be so doped or so heated isn't calculated.", "The remaining notes are on the crystal's structure and ground state.", "The gap in r²SCAN+rVV10 is typically 20 to 30% too narrow, by our tests."], "structure": {"cell": {"a": 6.673, "b": 10.693, "c": 11.352}, "sites": [["Ba", "4c", 0.25, 0.25, 0.1979], ["Sn", "8e", 0.2463, 0.5597, 0.4716], ["S", "4d", 0.25, 0.75, 0.3438], ["S", "8e", 0.0499, 0.5287, 0.6505], ["S", "8e", 0.0708, 0.1357, 0.4364]], "relaxed_in": "r²SCAN+rVV10", "starting_structure": "a measured one from the Crystallography Open Database"}, "values": {"net_doping_per_cm3": [1e+18, 1e+19, 1e+20, 1e+21], "seebeck_coefficient_microvolt_per_K": {"300 K": [-394, -208, -89, -69], "600 K": [-559, -365, -202, -103], "900 K": [-665, -468, -281, -130]}, "seebeck_coefficient_with_scattering_by_density_of_states_microvolt_per_K": {"300 K": [-324, -136, 8, 39], "600 K": [-447, -252, -72, 41], "900 K": [-538, -340, -149, 3]}, "seebeck_coefficient_by_axis_microvolt_per_K": {"a": {"300 K": [-397, -210, -82, -65], "600 K": [-548, -354, -187, -89], "900 K": [-649, -452, -265, -117]}, "b": {"300 K": [-399, -213, -98, -69], "600 K": [-568, -374, -210, -100], "900 K": [-666, -469, -281, -121]}, "c": {"300 K": [-370, -184, -77, -80], "600 K": [-558, -366, -219, -153], "900 K": [-704, -508, -327, -192]}}, "conductivity_over_relaxation_time_1e18_per_ohm_m_s": {"300 K": [0.057, 0.53, 3.2, 12], "600 K": [0.027, 0.26, 2.0, 10], "900 K": [0.014, 0.14, 1.3, 8.4]}, "conductivity_over_relaxation_time_by_axis_1e18_per_ohm_m_s": {"a": {"300 K": [0.069, 0.65, 4.0, 12], "600 K": [0.032, 0.31, 2.4, 10], "900 K": [0.016, 0.16, 1.4, 8.4]}, "b": {"300 K": [0.079, 0.74, 4.8, 20], "600 K": [0.04, 0.38, 3.1, 16], "900 K": [0.022, 0.22, 2.0, 13]}, "c": {"300 K": [0.022, 0.19, 0.86, 3.9], "600 K": [0.0088, 0.084, 0.63, 3.8], "900 K": [0.0052, 0.052, 0.48, 3.7]}}, "undoped_seebeck_coefficient_microvolt_per_K": {"900 K": -508}, "undoped_seebeck_coefficient_with_scattering_by_density_of_states_microvolt_per_K": {"900 K": -1045}, "undoped_seebeck_coefficient_by_axis_microvolt_per_K": {"a": {"900 K": -423}, "b": {"900 K": -719}, "c": {"900 K": null}}, "undoped_conductivity_over_relaxation_time_1e18_per_ohm_m_s": {"900 K": 2.8e-05}, "undoped_conductivity_over_relaxation_time_by_axis_1e18_per_ohm_m_s": {"a": {"900 K": 3.2e-05}, "b": {"900 K": 3.8e-05}, "c": {"900 K": 1.3e-05}}, "undoped_carriers_of_each_sign_per_cm3": {"900 K": 1400000000000000.0}, "fermi_level_above_the_conduction_band_bottom_eV": {"300 K": [-0.05, 0.01, 0.11, 0.24], "600 K": [-0.2, -0.08, 0.05, 0.21], "900 K": [-0.4, -0.22, -0.04, 0.17]}, "conductivity_mass_in_electron_masses": {"300 K": [0.5, 0.54, 0.88, 2.3], "600 K": [1.1, 1.1, 1.4, 2.8], "900 K": [1.9, 2.0, 2.2, 3.4]}, "seebeck_mass_in_electron_masses": {"300 K": [0.46, 0.48, 0.68, 2.4], "600 K": [0.83, 0.85, 1.1, 1.9], "900 K": [1.3, 1.3, 1.4, 1.7]}, "highest_power_factor_over_relaxation_time_1e10_W_per_m_K2_s": {"300 K": 5.9, "600 K": 11, "900 K": 15}, "doping_at_that_power_factor_per_cm3": {"300 K": 9e+20, "600 K": 6e+20, "900 K": 6e+20}, "seebeck_coefficient_at_that_power_factor_microvolt_per_K": {"300 K": -73, "600 K": -122, "900 K": -160}, "with_a_coefficient_of_at_least_100_microvolt_per_K": {"highest_power_factor_over_relaxation_time_1e10_W_per_m_K2_s": {"300 K": 2.6}, "doping_at_that_power_factor_per_cm3": {"300 K": 3e+19}, "seebeck_coefficient_at_that_power_factor_microvolt_per_K": {"300 K": -137}}, "gap_of_these_bands_eV": 1.99}, "ground_state": {"method": "r²SCAN+rVV10", "program": "dft", "energy_above_hull_meV_per_atom": 6, "magnetic_order": "none"}, "notes_on_the_results": {"notes": ["The bands have a gap of 1.99 eV, against a gap of 1.99 eV without spin–orbit coupling.", "Within 0.3 eV of their bottom, the conduction bands have minima at Γ (one valley), at Γ (one valley, 0.20 eV higher) and at a point near k = (0, 0, 0.17) (2 valleys, 0.28 eV higher). Here k is in the reciprocal axes of the conventional cell. Valleys with a barrier of under 15 meV between them count as one. Where two bands cross, the interpolation can make the crossing look like a valley.", "The sums count the calculated bands' states within 1.2 eV of the band edges, with BoltzTraP2's limit on the Fermi function's argument (fd._FD_XMAX) set to 60. For the second set, our script finds the mean squared velocity at each energy in bins of 0.005 meV, on up to eight randomly shifted k-meshes.", "BoltzTraP2 interpolated the bands from 184 k-points that symmetry leaves distinct, and misses further points near the edges by about 4 meV. The crystal's lattice planes lie up to 11.4 Å apart, so each k-point near a band edge was put on a line of 12 across the zone, at right angles to those planes. As a check, the sums were repeated with lines of half as many, and with a Fourier series that is smoother from one line to the next, each time with other random shifts. That changes the given tables of Seebeck coefficients and conductivities by 4% or less, with a coefficient's size taken as at least 86 μV/K and at most 500. Any that it changes by over 5%, or doesn't give, is null, as is an axis's coefficient wherever its conductivity is. So is any mass or power factor that rests on one, or itself changes by over 10%, or whose best doping isn't settled.", "The undoped values hang on the gap, and the coefficient above all on the assumption that electrons and holes have the same relaxation time. At 900 K they hold only for a perfect crystal, since a real one's defects can outnumber so few carriers. At 300 and 600 K so few carriers cross the gap that they aren't given.", "The highest power factor is sought among the dopings of 10¹⁷ to 10²¹ per cm³ that give the coefficient the carriers' own sign, and leave the Fermi level within 0.5 eV of the gap. At 300 K its coefficient is under 100 μV/K in size, so the carriers' own conduction of heat would leave a poor thermoelectric."]}, "run_times": {"this_property": ["r²SCAN single point (32 atoms, 12 k-points): 22 s on 4 vCPUs (AMD EPYC).", "r²SCAN single point (32 atoms, 54 k-points): 13 s on 16 vCPUs (AMD EPYC).", "r²SCAN single point with band energies, 3 runs (32 atoms, 12 k-points): from 9 s (bands at 7 k-points) to 22 s (bands at 48 k-points) on 16 vCPUs (AMD EPYC), summing to 45 s.", "r²SCAN+SOC single point with band energies, 3 runs (32 atoms, 12 k-points): from 45 s (bands at 16 k-points) to 1.7 min (bands at 60 k-points) on 16 vCPUs (AMD EPYC), summing to 3.4 min.", "r²SCAN+SOC single point with band energies (32 atoms, 12 k-points, bands at 115 k-points): 10 min on 16 vCPUs (Intel Xeon).", "BoltzTraP2, band interpolation and Boltzmann transport, 3 runs (32 atoms, 31 bands): from 16 s (184 irreducible k-points) to 33 s (129 irreducible k-points) on 4 vCPUs (AMD EPYC), summing to 75 s.", "BoltzTraP2, band interpolation and search for valleys (32 atoms, 31 bands, 75 irreducible k-points): 3 s on 4 vCPUs (AMD EPYC).", "Together these used 4.0 vCPU-hours."]}}